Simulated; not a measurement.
{"formula": "Mg2Mn3O8", "space_group": "R-3m", "property": "electric field gradients and quadrupole couplings", "method": {"name": "r²SCAN+U (U = 1.7 eV on Mn)", "program": "dft", "known_error": "In our tests on 74 crystals, none a known magnet or with a U, 83 quadrupole couplings lay typically 10% from the measured ones, but small ones can be far off, and in four salts with nearly degenerate d orbitals Fe's Mössbauer splittings were mostly 1.6 to 3 times too large."}, "notes": ["The gradients are for atoms at rest. Vzz is the tensor's principal value of largest size. A coupling is the size of eQVzz/h, for the isotope's tabulated quadrupole moment Q (Stone, IAEA, INDC(NDS)-0833, 2021). A site's number counts its element's sites in the structure's order.", "The gradients are those of the magnetic state, whose order, uneven filling of the orbitals or slight distortion can give a site a gradient or an asymmetry that the structure's symmetry forbids. Where it makes a site's atoms differ, the largest is given. An NQR line leaves out the hyperfine field of that order, which would split it.", "The remaining notes are on the crystal's structure and ground state.", "In our tests on oxides, the gap in r²SCAN with a U missed measured ones by 0.5 eV on average, and was about as often too wide as too narrow.", "r²SCAN+U can choose the wrong magnetic order, or give one to a crystal that really has none."], "values": {"sites": {"Mg": {"Vzz_1e21_V_per_m2": -0.83, "asymmetry": 0.0, "isotope": "25Mg", "quadrupole_coupling_size_MHz": 4.02, "highest_NQR_line_MHz": 1.2}, "Mn": {"Vzz_1e21_V_per_m2": 2.57, "asymmetry": 0.59, "Vzz_axis": "at 22° to its shortest bond (to O)", "isotope": "55Mn", "quadrupole_coupling_size_MHz": 20.5, "highest_NQR_line_MHz": 5.79}, "O1": {"Vzz_1e21_V_per_m2": -3.46, "asymmetry": 0.0, "isotope": "17O", "quadrupole_coupling_size_MHz": 2.14, "highest_NQR_line_MHz": 0.642}, "O2": {"Vzz_1e21_V_per_m2": -8.01, "asymmetry": 0.28, "isotope": "17O", "quadrupole_coupling_size_MHz": 4.96, "highest_NQR_line_MHz": 1.46}}}, "structure": {"cell": {"a": 5.651, "c": 14.318}, "sites": [["Mg", "6c", 0, 0, 0.3511], ["Mn", "9d", 0.5, 0, 0.5], ["O", "6c", 0, 0, 0.0986], ["O", "18h", 0.1539, 0.8461, 0.2412]], "relaxed_in": "r²SCAN+U (U = 1.7 eV on Mn)", "starting_structure": "a guess, made by putting other elements into another crystal's structure, and relaxing or resizing it with learned potentials"}, "ground_state": {"method": "r²SCAN+U", "program": "dft", "energy_above_hull_meV_per_atom": 0, "magnetic_order": "ferromagnetic"}, "notes_on_the_results": {"notes": ["By Löwdin's projections, Mn's d orbitals hold 4.97 electrons, and dxy + dx²−y² − (dxz + dyz)/2 − dz² is +0.04, with z along the axis of Vzz. These counts move charge from anions to cations, so they compare only between sites with like neighbours, and to about 0.03 electron. A positive imbalance makes Vzz more positive, but uneven p orbitals, which aren't counted, often outweigh it."]}, "run_times": {"this_property": ["r²SCAN+U single point with electric field gradients (13 atoms, 400 k-points, spin-polarised): 34 s on 4 vCPUs (AMD EPYC).", "r²SCAN+U single point (13 atoms, 400 k-points, spin-polarised): 43 s on 4 vCPUs (AMD EPYC).", "Together these used 5.1 vCPU-minutes."]}}